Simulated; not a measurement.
{"formula": "Sr3La3MgTe8", "space_group": "R-3m", "property": "electric field gradients and quadrupole couplings", "method": {"name": "r²SCAN+rVV10", "program": "dft", "known_error": "In our tests on 74 crystals, 83 quadrupole couplings of various elements lay typically 10% from the measured ones, and within 25% four times in five, though small ones can be far off."}, "notes": ["The gradients are for atoms at rest. Vzz is the tensor's principal value of largest size. A coupling is the size of eQVzz/h, for the isotope's tabulated quadrupole moment Q (Stone, IAEA, INDC(NDS)-0833, 2021). A site's number counts its element's sites in the structure's order.", "Spin–orbit coupling is left out, which can move the gradients at and beside Te. In our tests it moved some heavy elements' by next to nothing, and Bi's in Bi₂Se₃ by over half."], "caution": "Some of these results are doubtful; see the notes after them.", "values": {"sites": {"Sr": {"Vzz_1e21_V_per_m2": -1.34, "asymmetry": 0.63, "isotope": "87Sr", "quadrupole_coupling_size_MHz": 9.92, "highest_NQR_line_MHz": 1.6}, "La": {"Vzz_1e21_V_per_m2": 3.13, "asymmetry": 0.83, "Vzz_axis": "towards a neighbouring Te", "isotope": "139La", "quadrupole_coupling_size_MHz": 15.6, "highest_NQR_line_MHz": 3.09}, "Mg": {"Vzz_1e21_V_per_m2": -0.07, "asymmetry": 0.0, "isotope": "25Mg", "quadrupole_coupling_size_MHz": 0.33, "highest_NQR_line_MHz": 0.099}, "Te1": {"Vzz_1e21_V_per_m2": 0.88, "asymmetry": 0.0}, "Te2": {"Vzz_1e21_V_per_m2": -0.91, "asymmetry": 0.92}}}, "structure": {"cell": {"a": 9.134, "c": 22.885}, "sites": [["Sr", "9d", 0.5, 0, 0.5], ["La", "9e", 0.5, 0, 0], ["Mg", "3a", 0, 0, 0], ["Te", "6c", 0, 0, 0.2514], ["Te", "18h", 0.1598, 0.8402, 0.077]], "relaxed_in": "r²SCAN+rVV10", "starting_structure": "a calculated one from the Alexandria database"}, "ground_state": {"method": "r²SCAN+rVV10", "program": "dft", "energy_above_hull_meV_per_atom": 70, "magnetic_order": "none"}, "notes_on_the_results": {"notes": ["At Sr, Mg, Te1 and Te2, a coarser mesh of k-points may change the gradient by up to a quarter, or by 0.04 × 10²¹ V/m² where it is small.", "Where the asymmetry is near 1, Vzz's sign and axis say little.", "The remaining notes are on the crystal's structure and ground state.", "The ground state's Fermi level lies about 0.4 eV above a gap of about 1.3 eV, with 1 electron between them for every 15 atoms."]}, "run_times": {"this_property": ["r²SCAN+rVV10 single point with electric field gradients, 2 runs (15 atoms): 28 s (6×6×6 k-mesh) and 34 s (7×7×7 k-mesh) on 16 vCPUs (Intel Xeon)."]}}